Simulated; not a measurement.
{"formula": "Gd2SnI2", "space_group": "P-3m1", "property": "Mössbauer parameters", "of": {"nucleus": "119Sn"}, "method": {"name": "r²SCAN+rVV10", "program": "dft", "known_error": "In our tests its isomer shifts missed 27 measured ones by 0.12 mm/s on average, and its splittings were typically a quarter off, and too large for tin(II)."}, "notes": ["The parameters are for atoms at rest. Velocities are for the γ ray of 23.87 keV. The splitting has the sign of eQVzz, for the excited level's tabulated quadrupole moment Q of −132 mb (Stone, IAEA, INDC(NDS)-0833, 2021).", "The hyperfine field rests on the calculated magnetic order, leaves out its orbital and dipolar parts, and isn't given as a value. At Sb in Pd₂MnSb it was 15% too large (Phys. Rev. C 13, OSTI 7362589).", "The isomer shift is against CaSnO₃ or SnO₂, from the density at the nucleus by a straight line that is fitted to the measured shifts of 27 sites. How well it ranks similar crystals hasn't been tested.", "Spin–orbit coupling is left out, which can move the gradients at and beside Gd, Sn and I. In our tests it moved some heavy elements' by next to nothing, and Bi's in Bi₂Se₃ by over half.", "The gradients are those of the magnetic state, whose order, uneven filling of the orbitals or slight distortion can give a site a gradient or an asymmetry that the structure's symmetry forbids.", "The remaining notes are on the crystal's structure and ground state.", "With spin–orbit coupling a gap in r²SCAN+rVV10 is usually too narrow, so it needn't be nearer the real one than the gap without.", "r²SCAN+rVV10 can choose the wrong magnetic order, or give one to a crystal that really has none."], "caution": "The crystal's structure or ground state is in some doubt; see the notes after the results.", "values": {"sites": {"Sn": {"isomer_shift_mm_per_s": 1.88, "quadrupole_splitting_mm_per_s": 0.07, "Vzz_1e21_V_per_m2": -0.84, "asymmetry": 0, "Vzz_axis": "along c", "contact_hyperfine_field_T": null}}}, "structure": {"cell": {"a": 4.399, "c": 10.733}, "sites": [["Gd", "2d", "1/3", "2/3", 0.1601], ["Sn", "1a", 0, 0, 0], ["I", "2d", "1/3", "2/3", 0.6597]], "relaxed_in": "r²SCAN+rVV10", "starting_structure": "a calculated one, made by putting other elements into a structure from the Materials Project or the Crystallography Open Database and relaxing it with the learned potential PET-OMat"}, "ground_state": {"method": "r²SCAN+rVV10", "program": "dft", "energy_above_hull_meV_per_atom": 0, "magnetic_order": "antiferromagnetic"}, "notes_on_the_results": {"notes": ["At Sn the calculation gives a contact hyperfine field of zero.", "By Löwdin's projections, Sn's valence shell holds 1.38 s and 3.39 p electrons, of which the p orbital along the axis of Vzz holds 1.17 electrons, and the two across it 1.11 each on average. These counts move charge from anions to cations, so they compare only between sites with like neighbours, and to about 0.03 electron. In our tests an imbalance of under 0.2 electron followed the gradient poorly. In a few test crystals an s electron was worth about +3.6 mm/s of shift, and a p electron −0.4.", "The remaining notes are on the crystal's structure and ground state.", "In r²SCAN+rVV10, a gap as narrow as this crystal's is often half the real one, or less."]}, "run_times": {"this_property": ["r²SCAN+rVV10 single point with electric field gradients (5 atoms, 243 k-points, spin-polarised): 82 s on 4 vCPUs (AMD EPYC).", "r²SCAN+rVV10 single point (5 atoms, 243 k-points, spin-polarised): 69 s on 4 vCPUs (AMD EPYC).", "Together these used 10 vCPU-minutes."]}}